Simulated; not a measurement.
{"reaction": "TiCl3(OiPr) → TiCl3(OH) + propene", "what": "Loss of an alkene from OiPr in trichloro(isopropoxo)titanium, in the gas", "ligands": {"OiPr": "isopropoxo", "OH": "hydroxo"}, "about": "Each species is calculated as one uncharged molecule in vacuum, in its lowest form found, whatever its form in a real solid, liquid or vapour. Molecules are chosen to fill series, and some have never been made.", "series": ["Loss of an alkene from OiPr in MCl3(OiPr), in the gas", "Loss of an alkene from X in TiCl3X, in the gas", "Loss of an alkene from OiPr in Ti(OiPr)Z3, in the gas"], "method": {"program": "The DFT code, in Gaussian basis sets, with all electrons and scalar relativity (X2C).", "structures": "Shapes, conformers and spins were searched with the learned potential OrbMol-v2. The lowest few of each spin were then relaxed in PBE0-D3(BJ), which also gave the harmonic vibrations. That used x2c-TZVPPall on C and H, and the energies' basis on other atoms.", "energies": "Single points on those structures, each with a search for lower electronic states, in x2c-TZVPPall (quadruple zeta from K on) with added diffuse functions, and with no counterpoise correction. Open shells are unrestricted, and so is a singlet where that lowers it. Each species has the spin that is lowest in ωB97M-V, which is the main method. ωB97M(2) is a double hybrid.", "CCSD(T)": "On restricted Hartree–Fock orbitals, in x2c-TZVPPall, plus MP2's change on going to x2c-QZVPPall with added diffuse functions. Hf to Hg instead have cc-pwCVTZ-PP and cc-pwCVQZ-PP, with core potentials. The valence is correlated, with any shells just under it, and the rest is frozen. It isn't extrapolated to a complete basis.", "thermal_terms": "An ideal gas at 1 bar, of rigid rotors with PBE0-D3(BJ)'s unscaled harmonic vibrations. The entropy of modes under about 100 cm⁻¹ is damped by Grimme's formula. Only one conformer counts, so entropies and free energies of floppy molecules are rough. All the methods share these terms, and the spin–orbit shift.", "charges_and_bond_orders": "Intrinsic charges and spin populations come from the DFT code's own form of intrinsic atomic orbitals, and bond orders are Wiberg–Mayer indices in similar orbitals.", "spin_orbit_coupling": "Only degenerate radicals' first-order lowering is counted, from their PBE0 orbitals, or for a free atom from the DFT code's built-in PBE atom."}, "check_against_measurements": "This kind of step is unchecked, as the check had no such case. On 16 measured enthalpies of reductive elimination (of H2, CH4, SiH4 or a halogen, mostly from groups 13 and 14), ωB97M-V is off by a mean of 11 kJ/mol (3.7%), and passes the marks that were set beforehand.", "check_of_the_search": "Of 139 random reactions that were searched again, with 2.5 times the effort and other random starts, 0 of 263 species and 2 of 32 saddles came out over 4 kJ/mol lower. The largest fall in a barrier was 41 kJ/mol (13%). The reaction enthalpies moved by a mean of 0.1 kJ/mol (0.04%). That leaves out 1 whose repeat hadn't ended.", "products_less_reactants": {"enthalpy_at_298_K_kJ_per_mol": {"ωB97M-V": 87.2, "PBE0-D3(BJ)": 98.8, "r²SCAN-D4": 93.8, "ωB97M(2)": 97.5, "CCSD(T)": 93.7}, "agreement": "The 5 values agree on its sign. They span 12 kJ/mol, or 13% of ωB97M-V's.", "its_parts_kJ_per_mol": {"ωB97M-V electronic energy": 100.6, "spin–orbit shift": 0.0, "PBE0-D3(BJ) zero-point energy": -16.6, "heating to 298 K": 3.2}, "PBE0-D3(BJ)_entropy_at_298_K_J_per_mol_K": 187, "ωB97M-V_Gibbs_energy_at_1_bar_kJ_per_mol": {"298 K": 32, "500 K": -9, "700 K": -50}, "D3(BJ)_dispersion's_part_of_PBE0's_value_kJ_per_mol": 12.7}, "barrier": {"path": "One step, in the reactant's spin, in which a hydrogen moves from the alkyl group's second carbon to the ligand's donor atom, whose bond to that group breaks. No other mechanism was searched, and one may be faster.", "search": "It's the lowest found in 16 tries with the learned potential OrbMol-v2, refined in PBE0-D3(BJ). Only the potential's own saddle, which lies close by, was followed downhill to both sides.", "check_against_measurements": "This kind of step is unchecked, as the check had no such case. A check on 9 measured activation energies (of β-hydride elimination from alkyls of B, Al and Ga, and of the decay of SiH4, Si2H6 and GeH4) missed its marks, as only 5 gave a saddle in PBE0. With ωB97M-V added for such saddles, 9 of the same cases give one, and ωB97M-V is off by a mean of 10 kJ/mol (6.3%), and most on Si2H6, whose saddle lies under its products. Its changes between like molecules are 83% off, and too few are clear for a verdict.", "from_the_separate_reactants_to_the_saddle_without_tunnelling": {"enthalpy_at_298_K_kJ_per_mol": {"ωB97M-V": 191.5, "PBE0-D3(BJ)": 198.2, "r²SCAN-D4": 188.3, "ωB97M(2)": 186.4, "CCSD(T)": 199.2}, "agreement": "The 5 values agree on its sign. They span 13 kJ/mol, or 7% of ωB97M-V's.", "its_parts_kJ_per_mol": {"ωB97M-V electronic energy": 208.5, "spin–orbit shift": 0.0, "PBE0-D3(BJ) zero-point energy": -18.1, "heating to 298 K": 1.0}, "PBE0-D3(BJ)_entropy_at_298_K_J_per_mol_K": 9, "ωB97M-V_Gibbs_energy_at_1_bar_kJ_per_mol": {"298 K": 189, "500 K": 187, "700 K": 185}, "D3(BJ)_dispersion's_part_of_PBE0's_value_kJ_per_mol": -2.6}, "saddle_in_PBE0-D3(BJ)": {"imaginary_wavenumber_cm⁻¹": 682, "breaking": [{"bond": "C–H", "length_Å": 1.179, "order": 0.6}, {"bond": "O–C", "length_Å": 2.454, "order": 0.09}], "forming": [{"bond": "O–H", "length_Å": 1.682, "order": 0.12}], "moving_hydrogen's_intrinsic_charge_e": 0.33, "centre's_intrinsic_charge_e": 1.24, "atoms_Å": "Ti 0.000 0.000 0.000; Cl -0.014 -1.608 1.531; Cl 2.068 0.569 -0.699; Cl -1.214 -0.447 -1.837; C -1.318 3.256 -1.667; C -0.143 3.340 -0.820; C -0.057 4.069 0.376; O -0.620 1.403 0.608; H -2.196 3.739 -1.243; H -1.038 3.764 -2.604; H -1.517 2.217 -1.947; H 0.735 2.771 -1.127; H 0.935 4.304 0.747; H -0.338 3.039 0.877; H -0.848 4.777 0.596"}}, "rates": {"method": "Transition-state theory for this one path, with no tunnelling or recrossing. It's capped where the step or its reverse would outrun the collisions of hard spheres 5 Å across. It's the forward rate alone, in the high-pressure limit, so a small molecule at a reactor's pressure can be far slower, and a surface far faster. The rates aren't checked against measurements, and an error of 10 kJ/mol changes one 8-fold at 300 °C. The methods share their entropies, whose error can be tenfold too, and isn't in the spread.", "200 °C": {"log10_of_the_rate_per_s": {"ωB97M-V": -7.7, "PBE0-D3(BJ)": -8.4, "r²SCAN-D4": -7.3, "ωB97M(2)": -7.1, "CCSD(T)": -8.5}, "spread_across_methods_in_powers_of_ten": 1.4, "in_ωB97M-V": {"set_by": "the saddle", "ΔH_kJ_per_mol": 192, "log10_of_the_prefactor_of_exp(−ΔH/RT)_per_s": 13.6}}, "300 °C": {"log10_of_the_rate_per_s": {"ωB97M-V": -3.9, "PBE0-D3(BJ)": -4.5, "r²SCAN-D4": -3.6, "ωB97M(2)": -3.4, "CCSD(T)": -4.6}, "spread_across_methods_in_powers_of_ten": 1.2, "in_ωB97M-V": {"set_by": "the saddle", "ΔH_kJ_per_mol": 192, "log10_of_the_prefactor_of_exp(−ΔH/RT)_per_s": 13.7}}, "400 °C": {"log10_of_the_rate_per_s": {"ωB97M-V": -1.2, "PBE0-D3(BJ)": -1.7, "r²SCAN-D4": -0.9, "ωB97M(2)": -0.8, "CCSD(T)": -1.8}, "spread_across_methods_in_powers_of_ten": 1.0, "in_ωB97M-V": {"set_by": "the saddle", "ΔH_kJ_per_mol": 192, "log10_of_the_prefactor_of_exp(−ΔH/RT)_per_s": 13.7}}}, "species": [{"species": "TiCl3(OiPr)", "name": "trichloro(isopropoxo)titanium", "formula": "C3H7Cl3OTi", "spin": "singlet", "starts_relaxed": {"by the learned potential": 24, "by DFT, until clearly higher": 3}, "in_PBE0-D3(BJ)": {"bonds_to_the_centre": [{"ligand": "Cl", "count": 3, "distances_Å": {"Ti–Cl": 2.191}, "bond_order": 0.98, "relaxed_force_constant_N_per_m": 245, "ligand's_intrinsic_charge_e": -0.37}, {"ligand": "OiPr", "count": 1, "distances_Å": {"Ti–O": 1.715}, "bond_order": 1.25, "relaxed_force_constant_N_per_m": 495, "ligand's_intrinsic_charge_e": -0.16}], "angles_degrees": {"Cl–Ti–Cl": [110, 111], "Cl–Ti–O": [108, 109]}, "centre's_charge_e": {"intrinsic": 1.26, "Bader": 2.14}, "dipole_moment_D": 4.15, "highest_filled_level_eV": -8.95, "orbital_gap_eV": 6.14, "zero_point_energy_kJ_per_mol": 269.6, "entropy_at_298_K_J_per_mol_K": 458, "strongest_harmonic_infrared_bands_[cm⁻¹,km/mol]": [[493, 318], [1066, 158], [1165, 476], [1192, 63], [3144, 56]], "atoms_Å": "Ti 0.000 0.000 0.000; Cl -0.423 -0.216 2.139; Cl 1.832 -1.073 -0.546; Cl -1.705 -0.721 -1.173; C -1.082 3.330 -1.462; C 0.049 3.070 -0.493; C -0.168 3.696 0.867; O 0.203 1.670 -0.334; H -2.024 2.958 -1.056; H -1.180 4.403 -1.638; H -0.897 2.838 -2.417; H 0.994 3.425 -0.919; H -0.235 4.780 0.769; H 0.656 3.459 1.540; H -1.095 3.329 1.310"}}, {"species": "TiCl3(OH)", "name": "trichloro(hydroxo)titanium", "formula": "HCl3OTi", "spin": "singlet", "starts_relaxed": {"by the learned potential": 24, "by DFT, until clearly higher": 3}, "in_PBE0-D3(BJ)": {"bonds_to_the_centre": [{"ligand": "Cl", "count": 3, "distances_Å": {"Ti–Cl": 2.18}, "bond_order": 1.02, "relaxed_force_constant_N_per_m": 249, "ligand's_intrinsic_charge_e": -0.34}, {"ligand": "OH", "count": 1, "distances_Å": {"Ti–O": 1.748}, "bond_order": 1.16, "relaxed_force_constant_N_per_m": 378, "ligand's_intrinsic_charge_e": -0.27}], "angles_degrees": {"Cl–Ti–Cl": [109, 110], "Cl–Ti–O": [109]}, "centre's_charge_e": {"intrinsic": 1.29, "Bader": 2.16}, "dipole_moment_D": 2.44, "highest_filled_level_eV": -9.28, "orbital_gap_eV": 6.05, "zero_point_energy_kJ_per_mol": 43.7, "entropy_at_298_K_J_per_mol_K": 380, "strongest_harmonic_infrared_bands_[cm⁻¹,km/mol]": [[296, 133], [495, 159], [509, 182], [825, 173], [3937, 343]], "atoms_Å": "Ti 0.000 0.000 0.000; Cl 0.351 -1.469 -1.571; Cl -0.034 2.014 -0.833; Cl -1.900 -0.457 0.965; O 1.283 -0.111 1.182; H 1.710 -0.722 1.782"}}, {"species": "propene", "name": "propene", "formula": "C3H6", "smiles": "C=CC", "spin": "singlet"}], "run_times": ["search over shapes, conformers and spins, with the learned potential OrbMol-v2, 3 runs (6 to 15 atoms): 18 to 80 s each on 4 vCPUs (AMD EPYC).", "PBE0-D3(BJ) relaxations and vibrations, in the DFT code (15 atoms): 339 s on 8 vCPUs (AMD EPYC).", "single points in four functionals, with PBE0's charges and bond orders, in the DFT code, 2 runs (15 atoms): 134 to 137 s each on 8 vCPUs (AMD EPYC).", "PBE0-D3(BJ) relaxations and vibrations, in the DFT code, 2 runs (6 to 9 atoms): 12 to 254 s each on 4 vCPUs (AMD EPYC).", "single points in four functionals, with PBE0's charges and bond orders, in the DFT code, 2 runs (6 to 9 atoms): 27 to 52 s each on 4 vCPUs (AMD EPYC).", "CCSD(T) in a triple-zeta basis, and MP2 in a quadruple-zeta one, in the DFT code, 2 runs (15 atoms): 314 to 330 s each on 16 vCPUs (AMD EPYC).", "CCSD(T) in a triple-zeta basis, and MP2 in a quadruple-zeta one, in the DFT code, 2 runs (6 to 9 atoms): 7 to 34 s each on 8 vCPUs (AMD EPYC).", "search for the saddle point, with the learned potential OrbMol-v2 (15 atoms): 197 s on 4 vCPUs (AMD EPYC).", "PBE0-D3(BJ) saddle search and vibrations, in the DFT code (15 atoms): 154 s on 8 vCPUs (AMD EPYC)."]}